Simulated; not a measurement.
{"formula": "MgP4", "space_group": "P2_1/c", "property": "point defect", "of": {"defect": "Si on P's site", "site": ["P", "4e", 0.3975, 0.6086, 0.0994]}, "method": {"name": "r²SCAN supercell at one k-point, searched from several starting structures in PBEsol, corrected for its size, and set against HSE06's band edges", "program": "VASP 6.6.1, with our DFT code for the band edges and the permittivity, and pydefect 0.10.1 for the correction", "known_error": "Twenty-four acceptors' levels were 0.26 eV from measured ones on average, and mostly too deep; formation energies were 0.5 eV off for Schottky and Frenkel pairs, nearly all in halides, and a like calculation of neutral oxygen vacancies was 0.8 eV off."}, "caution": "Some of these results are doubtful; see the notes after them.", "structure": {"cell": {"a": 5.176, "b": 5.104, "c": 7.56, "beta": 98.76}, "sites": [["Mg", "2a", 0, 0, 0], ["P", "4e", 0.2536, 0.206, 0.7536], ["P", "4e", 0.3975, 0.6086, 0.0994]], "relaxed_in": "r²SCAN", "starting_structure": "a measured one from the Crystallography Open Database"}, "values": {"host_band_gap_eV": 1.2, "stable_charges": [0, -1], "transition_levels": [{"charges": "0/-1", "above_valence_band_eV": 0.1, "below_conduction_band_eV": 1.1, "kind": "probably a shallow acceptor"}], "formation_energy_with_fermi_level_at_valence_band_top_eV": {"0": 1.52, "-1": 1.62}, "formation_energy_with_fermi_level_in_mid_gap_eV": 1.02, "growth_for_these_energies": {"favours_the_defect": "most", "chemical_potentials_from_elements_at_0_K_eV": {"Si": -0.29, "P": -0.09}, "in_equilibrium_with": ["solid SiP₂ from the Materials Project", "solid MgSiP₂ from the Materials Project"]}, "unpaired_electrons": {"0": 1, "-1": 0}}, "ground_state": {"method": "r²SCAN", "program": "our DFT code", "energy_above_hull_meV_per_atom": 0, "magnetic_order": "none"}, "notes_on_the_results": {"notes": ["Charges from +1 to −1 were calculated, in a supercell of 50 atoms whose images lie 9.8 Å apart. There, at one mean-value k-point, away from Γ, VASP relaxed ten defect structures with PBEsol, and then, with r²SCAN, the best at each charge that the defect held. A relaxation stops, often at its first step in the second functional, once it is predicted to gain under 4 meV more in the first or 8 meV in the second, and that gain is counted. One that runs out of steps may have up to 50 meV left. The size correction (after Kumagai and Oba) uses a static permittivity of 10.6 to 13.1 by axis. Of two sites it is on the one that is lowest at a charge of −1, by 0.82 eV in PBEsol. Its other charges were started only there, and on another site its levels may differ.", "Aligned by the mean electrostatic potential, HSE06's valence-band top lies 0.30 eV below r²SCAN's, and its conduction-band bottom 0.13 eV above r²SCAN's, whose gap is 0.78 eV with the supercell's settings. Unless it is said below, a deep level stays put while those edges move, so its depth changes by that edge's shift.", "At a charge of 0 the hole has a wide orbital made of the band's own states, so that hole's energy is counted from the valence-band top, and moves with it from r²SCAN to HSE06.", "At a charge of −1, it has 3 P at 2.25 to 2.30 Å, where P had 3 P at 2.18 to 2.26 Å. At a charge of 0, with one unpaired electron and 37% of the atoms' spin on five P and one Si, it has 3 P at 2.24 to 2.29 Å, where P had 3 P at 2.18 to 2.26 Å.", "With the Fermi level at the valence-band top, the formation energy is 1.69 eV at a charge of +1. By these runs that charge is never stable, and in a larger cell the defect may not keep it.", "The level (0/−1) is probably shallow, since nearly all of its depth is the correction for the cell's size. Only the nearest neighbours are listed, so longer bonds may be left out.", "The remaining notes are on the crystal's structure and ground state.", "At its size, the gap in r²SCAN is typically 20 to 40% too narrow, by our tests, and can be under half the real one."]}, "run_times": {"this_property": ["Our DFT code, r²SCAN single point (10 atoms, 48 k-points): 5 s on 4 vCPUs (Intel Xeon 6975P-C).", "Our DFT code, HSE06 single point with band energies (10 atoms, 90 k-points, bands at 1 k-point): 37 s on 16 vCPUs (Intel Xeon).", "Our DFT code, r²SCAN single point with band energies (10 atoms, 96 k-points, bands at 4 k-points): 9 s on 4 vCPUs (Intel Xeon).", "Our DFT code, r²SCAN DFPT Γ-point phonons, permittivity and Born charges with their ground state (10 atoms, 120 k-points, further k-points of its own for the field's response): 48 s on 16 vCPUs (AMD EPYC).", "pydefect, finite-size charge corrections, 11 runs: 2 to 3 s each on 4 vCPUs (AMD EPYC), summing to 27 s.", "Its runs, timed or not, include those on the perfect crystal, and any on an element, but not those behind its hull of competing phases."]}}